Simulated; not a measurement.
{"step": "Zr(MeCp)2* → Zr(cyclo[C(CH2)CHCHCHCH])(MeCp)* + H*", "abbreviations": {"MeCp": "methylcyclopentadienyl, C6H7"}, "face": "D0₂₃-ZrAl₃(110)", "about": "Part of a network of reactions for the thermal atomic layer deposition of ZrAl3 on itself. The slab was cut from the crystal at rev-vdW-DF2's lattice (a = 4.007, c = 17.296 Å), and is 8.6 Å thick, with its lowest 57% of atoms held and Al outermost. In rev-vdW-DF2 it had the lowest surface energy of 26 endings of 5 low-index faces that aren't polar, each in its smallest cell, at chemical potentials midway between those of the film's equilibria with its two neighbouring solids. In rev-vdW-DF2's tests of this slab with Cl, CO and an adatom, a finer k-mesh than the energies' moved an energy of adsorption by up to 0.03 eV (1.9%), a wider cell (where the site was the same) by 0.01 eV (0.7%), and more held layers by 0.05 eV (3.6%), where the percentages are of those energies' mean size. The film is taken to be this form of the crystal, though it may grow in another, or be amorphous.", "method": "Plane-wave PAW DFT in our DFT code. rev-vdW-DF2 made the structures and vibrations, from starts that learned potentials proposed, and r²SCAN+rVV10, optB88-vdW and RPBE are single points on those structures. optB88-vdW is close kin to rev-vdW-DF2, so their agreement shows little, and RPBE has no dispersion, so it binds large fragments too weakly. A star marks what is adsorbed. Each fragment is alone in its cell on a clean face, where a film that grows is crowded and rough. Energies are electronic, with no zero-point energy unless they say so. The slab is Al110Zr30, with its lowest 80 atoms held, in a cell of 2.45 nm² by 27.5 Å, with a dipole correction. Its k-mesh is 2×2 shifted for structures and 2×2 shifted for energies, which are extrapolated from a Gaussian smearing of 0.2 eV. Each energy had a search for lower electronic states. rev-vdW-DF2's also tested for a magnet, and the other methods have spin only where it found one. Wavenumbers are with the slab held still, so by the reduced mass the stretch of a bond to one of its atoms is too low, by up to about half where that atom is much the lighter. Reactants and products are each at their lowest found, and apart, from runs that aren't among those timed here. Atoms count as bonded within 1.22 times the sum of their covalent radii plus 0.1 Å, and hollows of different stacking aren't told apart.", "search": "The learned potential PET-MAD began 18 scans and 40 guesses with the bonds half made, and refined the lowest, which it also tried at 24 other places. Another learned potential climbed from 32 copies of the lowest tops. DFT tried 3 of the lowest paths, and a lower one may exist. Moves between sites and conformers are taken to be faster than the step. One calculator jumped between all these structures, which is the likely cause of any warning on its trajectory's energy.", "known_errors": ["Against 15 barriers of small molecules on Ru, Rh, Ir and NiAl, derived from measurements (three are those of functionals that match molecular beams, one of them RPBE), the mean absolute error was 0.41 eV (46% of the mean size) in rev-vdW-DF2, 0.50 (55%) in r²SCAN+rVV10, 0.35 (39%) in optB88-vdW and 0.16 (18%) in RPBE. On average rev-vdW-DF2 put the 7 from the gas 0.56 eV (77%) too low, the 5 splittings on the surface 0.29 eV (31%) too low and the 3 recombinations 0.28 eV (22%) too high. In rev-vdW-DF2, 29 differences between them of over 0.2 eV (0.87 on average) were 58% off, and 86% had the right sign. So rev-vdW-DF2 missed our pass mark (0.2 eV and 25%, with differences under 50% off and 85% right in sign). RPBE met it. Trends between faces are barely tested. No measured case had a halogen, a precursor or a large ligand, or was on Mo or a silicide.", "In all 26 whole reactions that were checked against tabulated enthalpies (of metal halides, carbonyls and RuO₄), all four methods put the way from the gaseous precursor to the film too far uphill, by a mean 1.6 to 1.9 eV a molecule (47% to 57% of the mean size). Their spread doesn't show this error, and how it's shared among the steps is unknown.", "A random 162 steps were searched again on PET-MAD alone, about three times as hard and from another seed. In rev-vdW-DF2 its top was over 0.1 eV lower (about 14% of a typical barrier) in 24, and that much higher in 11. Only 10 of the lower ones were converged saddles that lead to the products, and those were at most 0.5 eV lower.", "As a test of the program alone, VASP made r²SCAN+rVV10 single points on the same structures for 1099 steps of smaller fragments without spin. Its barriers differed from our DFT code's by a mean 0.004 eV (0.6% of their mean size), and by at most 0.03."], "outcome": "The top is a saddle that was converged on DFT's forces, with a negative curvature along its mode. DFT relaxations from its two sides gave the structures before and after it. Those could stop at 0.05 eV/Å, so either may be a shelf and no true minimum.", "top_above_the_reactants_eV": {"rev-vdW-DF2": 1.27, "r²SCAN+rVV10": 1.38, "optB88-vdW": 1.28, "RPBE": 1.41, "range": "0.14 eV, 10% of their mean size (0.11 eV without RPBE)"}, "reaction_energy_eV": {"rev-vdW-DF2": 0.45, "r²SCAN+rVV10": 0.49, "optB88-vdW": 0.44, "RPBE": 0.62, "range": "0.18 eV, 36% of their mean size (0.05 eV without RPBE)", "signs": "agree"}, "rates": {"about": "By transition-state theory, at kT/h over the highest in free energy of the top and the two sides, with no tunnelling, diffusion or count of equivalent paths. Where two fragments meet, a constant is per site, and is to be multiplied by both coverages. The adsorbate's atoms vibrate harmonically on a rigid slab, with imaginary modes and those under 50 cm⁻¹ raised to that, which understates the entropy of what is loosely bound.", "°C": [200, 300, 400], "forward": {"rev-vdW-DF2_zero_point_change_to_the_top_eV": -0.19, "rev-vdW-DF2_prefactor_over_the_top_at_300_°C_per_s": "2.0e+12", "log10_rate_constant_per_s": {"rev-vdW-DF2": [0.7, 2.8, 4.3], "r²SCAN+rVV10": [-0.4, 1.9, 3.5], "optB88-vdW": [0.6, 2.7, 4.2], "RPBE": [-0.8, 1.6, 3.2], "range": [1.5, 1.2, 1.1], "range_without_RPBE": [1.1, 0.9, 0.8]}}, "backward": {"rev-vdW-DF2_zero_point_change_to_the_top_eV": -0.05, "rev-vdW-DF2_prefactor_over_the_top_at_300_°C_per_s": "1.5e+13", "log10_rate_constant_per_s": {"rev-vdW-DF2": [4.9, 6.5, 7.5], "r²SCAN+rVV10": [4.2, 5.8, 7.0], "optB88-vdW": [4.7, 6.2, 7.3], "RPBE": [5.2, 6.7, 7.7], "range": [1.0, 0.9, 0.7], "range_without_RPBE": [0.7, 0.7, 0.5]}}}, "in_rev-vdW-DF2": {"apart": {"Zr(MeCp)2*": "Zr to 5 Al; C to 1 Al", "Zr(cyclo[C(CH2)CHCHCHCH])(MeCp)*": "Zr to 4 Al and 1 Zr; C to 1 Al (×3)", "H*": "H to 2 Al"}, "along_the_path": {"before": {"eV_against_the_top_on_the_structures_mesh": -1.2, "parting_C2–H5_Å": 1.1, "bonded": "Zr to 5 Al; C to 1 Al"}, "top": {"eV_against_the_top_on_the_structures_mesh": 0.0, "parting_C2–H5_Å": 1.72, "bonded": "Zr to 5 Al; H to 1 Al and 1 Zr; C to 1 Al"}, "after": {"eV_against_the_top_on_the_structures_mesh": -0.37, "parting_C2–H5_Å": 2.7, "bonded": "Zr to 5 Al; H to 2 Al and 1 Zr; C to 1 Al (×2)"}}, "at_the_top": {"bonds_to_the_slab_Å": {"Zr1–Al(s)": [2.87, 2.91, 2.92, 2.95, 3.08], "H5–Al(s)": [1.94], "H5–Zr(s)": [2.15], "C7–Al(s)": [2.2]}, "own_bonds_Å": {"C2–C6": 1.39, "C6–C7": 1.46, "C7–C9": 1.45, "C9–C11": 1.38, "Zr1–C13": 2.63, "C6–C13": 1.46, "C11–C13": 1.46, "Zr1–C19": 2.56, "C15–C19": 1.5, "Zr1–C20": 2.57, "C19–C20": 1.42, "Zr1–C22": 2.55, "C20–C22": 1.43, "Zr1–C24": 2.52, "C22–C24": 1.43, "Zr1–C26": 2.52, "C19–C26": 1.43, "C24–C26": 1.42}, "bader_charge_e": -0.6, "bader_charges_e": {"Zr1": 1.28, "C2": -0.08, "C6": -0.03, "C7": -0.43, "C9": -0.04, "C11": -0.11, "C13": -0.33, "C15": 0.04, "C19": -0.12, "C20": -0.15, "C22": -0.22, "C24": -0.15, "C26": -0.15}, "work_function_eV": {"clean": 4.21, "with_it": 3.88}, "d_band_centre_of_the_bonded_atoms_when_clean_eV": 1.24, "largest_move_of_a_slab_atom_Å": 0.31, "wavenumbers_cm-1": "895i 46 63 73 79 100 102 108 117 139 152 165 189 209 238 289 297 326 337 350 364 455 567 587 596 612 622 642 666 693 747 763 780 790 808 818 847 856 877 914 922 925 943 962 985 997 1010 1019 1029 1036 1049 1093 1207 1220 1226 1230 1287 1344 1356 1360 1370 1387 1391 1426 1447 1450 1479 1508 2933 2983 3008 3036 3047 3059 3063 3100 3118 3125 3127 3127 3144", "structure_Å": "Zr1 0.00 0.00 1.41; C2 4.09 2.12 2.31; H3 5.15 2.36 2.30; H4 3.41 2.96 2.51; H5 3.88 2.10 0.61; C6 3.66 0.81 2.49; C7 4.47 -0.38 2.30; H8 5.53 -0.37 2.57; C9 3.62 -1.51 2.60; H10 3.94 -2.55 2.63; C11 2.33 -1.07 2.83; H12 1.50 -1.72 3.11; C13 2.28 0.37 2.66; H14 1.62 1.03 3.23; C15 -0.72 2.44 3.98; H16 -1.28 2.65 4.91; H17 -0.96 3.23 3.26; H18 0.35 2.52 4.23; C19 -1.09 1.09 3.46; C20 -2.15 0.79 2.57; H21 -2.79 1.53 2.08; C22 -2.25 -0.62 2.43; H23 -3.08 -1.16 1.97; C24 -1.24 -1.22 3.23; H25 -1.08 -2.29 3.37; C26 -0.53 -0.16 3.87; H27 0.29 -0.29 4.57; Al(s) 0.01 0.09 -1.46; Al(s) 2.29 1.15 0.03; Al(s) -0.11 2.61 0.11; Al(s) -2.31 -1.06 -0.33; Al(s) 0.08 -2.50 -0.16; Zr(s) 4.56 2.17 -1.43; Al(s) 4.74 -0.43 0.11"}}, "notes": ["Whatever has over nine atoms other than H is in a wider cell than the rest. Each energy is taken against its own cell's clean slab."], "run_times": ["a search for a fragment's poses with the learned potential PET-MAD (167 atoms): 1,295 s on 16 vCPUs (Intel Xeon).", "a search for a step's saddles with the learned potential PET-MAD (167 atoms): 2,275 s on 16 vCPUs (Intel Xeon).", "rev-vdW-DF2 search for a saddle and its ends in our DFT code, with the learned potential PET-MAD choosing the steps (167 atoms): 2,480 s on 16 vCPUs (Intel Xeon).", "rev-vdW-DF2 relaxation of a slab in our DFT code (140 atoms): 65 s on 16 vCPUs (AMD EPYC).", "rev-vdW-DF2 single point on a slab in our DFT code, with a search for lower electronic states, 3 runs (140 to 167 atoms): 54 to 376 s each on 16 vCPUs (AMD EPYC).", "r²SCAN+rVV10 single point on a slab in our DFT code, with a search for lower electronic states, 2 runs (140 to 167 atoms): 209 to 318 s each on 16 vCPUs (AMD EPYC, Intel Xeon).", "optB88-vdW single point on a slab in our DFT code, with a search for lower electronic states, 2 runs (140 to 167 atoms): 76 to 87 s each on 16 vCPUs (AMD EPYC, Intel Xeon).", "RPBE single point on a slab in our DFT code, with a search for lower electronic states, 2 runs (140 to 167 atoms): 33 to 51 s each on 16 vCPUs (AMD EPYC).", "searches for saddles and their ends with a learned potential, and not DFT (167 atoms): 31 s on one shared H100.", "rev-vdW-DF2 force constants of an adsorbate by finite differences in our DFT code, 5 runs (167 atoms): 972 to 2,687 s each on 16 vCPUs (AMD EPYC, Intel Xeon)."]}